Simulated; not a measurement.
{"fragment": "Si2H6", "formula": "Si2H6", "covered_by": "CO*, 4 in the cell, or 3.4 a nm²", "face": "CoSi(100)", "about": "Part of a network of reactions for the thermal atomic layer deposition of CoSi on itself. The slab was cut from the crystal at rev-vdW-DF2's lattice (a = 4.419 Å), and is 7.5 Å thick, with its lowest 50% of atoms held and Co and Si outermost. In rev-vdW-DF2 it had the lowest surface energy, by only 1 to 3%, of 29 endings of 6 low-index faces that aren't polar, each in its smallest cell, at chemical potentials midway between those of the film's equilibria with its two neighbouring solids. In rev-vdW-DF2's tests of this slab with Cl, CO and an adatom, a finer k-mesh than the energies' moved an energy of adsorption by up to 0.008 eV (0.5%), a wider cell (where the site was the same) by 0.005 eV (0.3%), and more held layers by 0.01 eV (0.7%), where the percentages are of those energies' mean size. The clean slab has no moment in rev-vdW-DF2, but r²SCAN+rVV10 has a magnetic state that is 20 meV an atom lower, which isn't used.", "method": "Plane-wave PAW DFT in our DFT code. rev-vdW-DF2 made the structures and vibrations, from starts that learned potentials proposed, and r²SCAN+rVV10, optB88-vdW and RPBE are single points on those structures. optB88-vdW is close kin to rev-vdW-DF2, so their agreement shows little. RPBE has no dispersion, so it binds large fragments too weakly, to the slab and to each other. A star marks what is adsorbed. Energies are electronic, with no zero-point energy unless they say so. PET-MAD ran with D3 dispersion. The slab is Co48Si48, with its lowest 48 atoms held, in a cell of 1.17 nm² by 25 Å, with a dipole correction. Its k-mesh is 2×2 shifted for structures and 3×3 for energies, which are extrapolated from a Gaussian smearing of 0.2 eV. Each energy had a search for lower electronic states. rev-vdW-DF2's also tested for a magnet, and the other methods have spin only where it found one. In a bond or a structure the slab's atoms are marked (s) and the layer's (l), and z is from the slab's highest atom under the layer alone. Atoms count as bonded within 1.22 times the sum of their covalent radii plus 0.1 Å, and hollows of different stacking aren't told apart. Wavenumbers are with the slab held still, so by the reduced mass the stretch of a bond to one of its atoms is too low, by up to about half where that atom is much the lighter. The layer is held still too, so the stretch of a heavy atom's bond to one of its light atoms can be several times too low. The layer's copies are spectators, and whatever the equation names is added to them. Every structure has that same count, which stay whole on the slab but are arranged anew, and its energy is taken against the layer alone, as its own search arranged it, which needn't be the lowest way. What is added can squeeze the spectators into the rest of a small cell, which can cost more than on a wide face at this coverage. Only a metal atom that is added, bare or in a complex, may bond to spectators, and not if one of its ligands is their like. Any other bond to one counts as another species, and so as another step. Whether such a layer would form, or last at a process's temperature, isn't tested here.", "the_layer_alone_in_rev-vdW-DF2": {"copies_by_their_bonds": {"C to 1 Co": 4}}, "known_errors": ["Against 9 binding energies of H, O and small molecules on Ru, Rh and Ir, derived from measurements, the mean absolute error was 0.33 eV (29% of the mean size) in rev-vdW-DF2, 0.49 (43%) in r²SCAN+rVV10, 0.33 (29%) in optB88-vdW and 0.29 (25%) in RPBE. In rev-vdW-DF2, all of them were too strong. RPBE's error is mostly that of NH₃ and two alkanes, which it binds too weakly or not at all. In rev-vdW-DF2, 7 differences between them of over 0.2 eV (0.61 on average) were 25% off, and 100% had the right sign. So rev-vdW-DF2 missed our pass mark (0.2 eV and 25%, with differences under 50% off and 85% right in sign). Trends between faces are barely tested. No measured case had a halogen, a precursor or a large ligand, or was on Mo or a compound.", "That check is of clean faces. Among spectators only two values were checked, water's binding among O on Ru and CO's barrier to burning among O on Rh (with 0.44 of a layer, against the measured 0.5), and the mean absolute error was 0.18 eV (20% of the mean size) in rev-vdW-DF2, 0.33 (37%) in r²SCAN+rVV10, 0.18 (21%) in optB88-vdW and 0.27 (30%) in RPBE. These are too few for a pass.", "A lower arrangement may exist. A fragment that is no step's reactant has seldom had such a start.", "Of 161 random states and tops on covered faces, a search twice as long from another seed found one lower by over 0.1 eV for 29 (18%), by 1.12 eV at most, and only a higher one for 25. It found one for 1 of the 2 that had none.", "In 14 random cases with no spin in the narrower cells, VASP's r²SCAN+rVV10 gave the saddles' heights over their two ends within 0.008 eV of this program's on average (1.0% of their mean size), and 0.04 eV at worst."], "search": "The learned potential PET-MAD relaxed 56 starts, and then 32 changes to the lowest. The starts brought the free molecule down onto the layer or into a hole in it, or took its poses from the clean face, so a lower form may lie behind a barrier. Some were set aside, as it broke up (18 starts). Another learned potential relaxed the lowest again. DFT relaxed 6 of the proposed structures.", "reaction": "Si2H6(g) → Si2H6*", "its_energy_eV": {"covered": {"rev-vdW-DF2": -2.31, "r²SCAN+rVV10": -2.6, "optB88-vdW": -2.17, "RPBE": -1.27, "range": "1.33 eV, 64% of their mean size (0.43 eV without RPBE)", "signs": "agree"}}, "entrance": "PET-MAD pressed the molecule through the layer onto the slab and lifted it off in several ways, and DFT relaxed only the highest point of the lowest one or two, with the height of its centre held and springs that keep its bonds from stretching far, which can raise it. A point whose layer then moved by over 0.8 Å is passed over, so the easiest way in may be lower. It lay 4.6 Å from the slab, and at -0.12 eV against the free molecule in rev-vdW-DF2. So no clear barrier over the gas was seen, but the potential may hide one further in.", "in_rev-vdW-DF2": {"bonded": "Si to 1 Co (×2); H to 1 Co (×2)", "bonds_to_the_slab_Å": {"Si1–Co(s)": [2.32], "H3–Co(s)": [1.53], "Si5–Co(s)": [2.34], "H7–Co(s)": [1.52]}, "own_bonds_Å": {"Si1–H2": 1.51, "Si1–H3": 1.81, "Si1–H4": 1.5, "Si1–Si5": 2.43, "Si5–H6": 1.5, "Si5–H7": 1.83, "Si5–H8": 1.5}, "bader_charge_e": 0.02, "bader_charges_e": {"Si1": 1.58, "H2": -0.63, "H3": -0.32, "H4": -0.63, "Si5": 1.56, "H6": -0.63, "H7": -0.28, "H8": -0.64}, "work_function_eV": {"the_layer_alone": 5.53, "with_it": 5.57}, "wavenumbers_cm-1": "53 71 140 217 236 337 348 374 436 467 627 674 681 728 797 881 888 897 1810 1846 2068 2085 2087 2111", "to_the_nearest_spectators_Å": ["H8–O(l) 3.03", "H7–C(l) 3.59", "Si5–C(l) 4.65"], "structure_Å": "Si1 0.00 0.00 2.12; H2 -0.79 1.10 2.78; H3 1.18 1.14 1.36; H4 1.04 -0.42 3.13; Si5 -1.55 -1.87 2.11; H6 -2.60 -1.42 3.09; H7 -2.81 -2.99 1.38; H8 -0.78 -2.97 2.78; Co(s) 0.74 0.60 0.01; Co(s) -2.36 -2.52 0.01; O(l) 0.99 -5.42 2.90; C(l) -5.36 -5.48 1.75; C(l) -5.36 0.78 1.76"}, "notes": ["So that value says nothing of the layer's effect, and isn't given."], "doubts": ["Some of these results are doubtful; see the notes after them."], "notes_on_the_results": {"doubts": ["On PET-MAD 18 of 56 starts of Si2H6* broke up, so it may split where it reaches the slab, as most of those starts put it in a ready hole in the layer. Its state is only the lowest that stayed whole."]}, "run_times": ["a search for a fragment's layers with the learned potential PET-MAD (132 atoms): 5,881 s on 16 vCPUs (AMD EPYC).", "anneals by molecular dynamics, and relaxations with a learned potential, and not DFT (104 atoms): 109 s on one shared H100.", "relaxations with a learned potential, and not DFT, 2 runs (104 to 112 atoms): 1 to 2 s each on one shared H100.", "rev-vdW-DF2 relaxation of a slab in our DFT code, 10 runs (104 to 112 atoms): 105 to 700 s each on 16 vCPUs (AMD EPYC, Intel Xeon).", "rev-vdW-DF2 single point on a slab in our DFT code, with a search for lower electronic states, 7 runs (104 to 112 atoms): 33 to 1,814 s each on 16 vCPUs (AMD EPYC, Intel Xeon).", "a search for a fragment's poses with the learned potential PET-MAD (104 atoms): 581 s on 16 vCPUs (AMD EPYC).", "a search for a fragment's poses among spectators with the learned potential PET-MAD (112 atoms): 937 s on 16 vCPUs (AMD EPYC).", "r²SCAN+rVV10 single point on a slab in our DFT code, with a search for lower electronic states, 4 runs (104 to 112 atoms): 171 to 550 s each on 16 vCPUs (AMD EPYC, Intel Xeon).", "optB88-vdW single point on a slab in our DFT code, with a search for lower electronic states, 4 runs (104 to 112 atoms): 80 to 191 s each on 16 vCPUs (AMD EPYC, Intel Xeon).", "RPBE single point on a slab in our DFT code, with a search for lower electronic states, 4 runs (104 to 112 atoms): 36 to 71 s each on 16 vCPUs (AMD EPYC, Intel Xeon).", "rev-vdW-DF2 force constants of an adsorbate by finite differences in our DFT code, 2 runs (112 atoms): 395 s each on 16 vCPUs (AMD EPYC).", "rev-vdW-DF2 relaxation with a molecule's height held in our DFT code, with the learned potential PET-MAD choosing the steps, 2 runs (112 atoms): 67 to 92 s each on 16 vCPUs (AMD EPYC)."]}